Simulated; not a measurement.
{"formula": "In3Ga3Sn", "space_group": "P6_3/m", "property": "Bader charges", "method": {"name": "r²SCAN, with Bader's analysis of the density", "program": "our DFT code", "known_error": "In our tests on over 100 crystals, our DFT code's and VASP's mean charges of an element differed by 0.01 e in the median, and by about 0.3 e at most, in perchlorates, where our DFT code's match a calculation with all the electrons."}, "notes": ["A Bader charge is not an oxidation state: in a salt it's usually smaller, and in an alloy it also counts how the atoms share the space.", "Our own script averages the atoms' charges, and gives any maximum of the density on a bond between two like atoms of a non-metal or metalloid to those atoms.", "Electrons between the atoms, as in an electride, count as an atom's unless the density has a maximum there.", "The values leave out spin–orbit coupling.", "The remaining notes are on the crystal's structure and ground state.", "r²SCAN puts grey tin, the reference for Sn, about 0.1 eV per atom too far below white tin, the metal (against the real difference in Mehl et al., arXiv:2010.07168). So a metal's formation energy can be about 0.1 eV too high for each Sn atom, as our fit to measured intermetallics also finds, with a wide scatter. That changes its energy above the hull only where elemental Sn is a competing phase."], "caution": "The crystal's structure or ground state is in some doubt; see the notes after the results.", "structure": {"cell": {"a": 8.468, "c": 5.243}, "sites": [["In", "6h", 0.4496, 0.0904, 0.25], ["Ga", "6h", 0.0435, 0.8329, 0.25], ["Sn", "2c", "1/3", "2/3", 0.25]], "relaxed_in": "r²SCAN", "starting_structure": "a calculated one from the Alexandria database"}, "values": {"mean_charges_e": {"In": 0.13, "Ga": -0.09, "Sn": -0.12}, "mean_basin_volumes_Å3": {"In": 24.6, "Ga": 20.6, "Sn": 27.4}}, "ground_state": {"method": "r²SCAN", "program": "our DFT code", "energy_above_hull_meV_per_atom": 136, "magnetic_order": "none"}, "notes_on_the_results": {"notes": ["The remaining notes are on the crystal's structure and ground state.", "Started from a learned potential's guess instead, DFT relaxes the crystal into another form, with space group P6_3/m and 23.78 Å³ per atom, which is 20 meV per atom lower, and which the energy above the hull doesn't count."]}, "run_times": {"this_property": ["Our DFT code, r²SCAN single point with Bader charges (14 atoms, 360 k-points): 25 s on 16 vCPUs (Intel Xeon)."]}}